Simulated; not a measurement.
{"formula": "K3CeCr2O8", "space_group": "Cm", "property": "refractive index and optical absorption", "method": {"name": "r²SCAN+U by independent particles, moved to HSE06's gap, without excitons, local fields, phonons or spin–orbit coupling", "program": "dft", "known_error": "We have no test on magnets, and in our tests on 54 other crystals with direct gaps over 1.2 eV, it missed the refractive index measured below the gap by 3% on average."}, "notes": ["HSE06 can hold up moments and open a false gap in a compound that is really a metal, as many with one d electron or a mixed valence are.", "The onsets share the error of HSE06's gap. In our tests on 44 magnetic insulators of 3d metals, HSE06 missed the measured gap, mostly an edge of absorption, by 0.7 eV on average, and was usually too wide.", "Coordinates of k are in the reciprocal axes of the conventional cell.", "The remaining notes are on the crystal's structure and ground state.", "r²SCAN+U can choose the wrong magnetic order, or give one to a crystal that really has none.", "With a U, an order of the d orbitals can distort a crystal far more than it really does."], "caution": "Some of these results are doubtful; see the notes after them.", "structure": {"cell": {"a": 10.28, "b": 5.935, "c": 7.549, "beta": 90.59}, "sites": [["K", "2a", 0, 0, 0], ["K", "2a", 0.3121, 0, 0.6789], ["K", "2a", 0.6439, 0, 0.3248], ["Ce", "2a", 0.9771, 0, 0.4937], ["Cr", "2a", 0.3085, 0, 0.2316], ["Cr", "2a", 0.6433, 0, 0.7728], ["O", "2a", 0.155, 0, 0.3426], ["O", "2a", 0.287, 0, 0.0154], ["O", "2a", 0.6201, 0, 0.9846], ["O", "2a", 0.7985, 0, 0.6945], ["O", "4b", 0.065, 0.2677, 0.681], ["O", "4b", 0.3903, 0.2409, 0.3235]], "relaxed_in": "r²SCAN+U (U = 1 eV on Ce and 1 eV on Cr)", "starting_structure": "a calculated one from the Alexandria database"}, "values": {"refractive_index_at_long_wavelengths": 2.13, "electronic_permittivity": 4.54, "refractive_index_at_589_nm": 2.07, "refractive_index_at_589_nm_by_polarisation": {"nearly perpendicular to the ab plane": 1.83, "along b": 2.17, "at 7° from a": 2.2}, "birefringence_at_long_wavelengths": 0.068, "birefringence_at_589_nm": 0.373, "abbe_number": null, "onset_of_direct_absorption_at_1_per_μm_eV": 1.74, "onset_above_band_gap_eV": 0.2, "onset_of_direct_absorption_at_10_per_μm_eV": 1.75, "direct_absorption_at_589_nm_per_μm": 24, "efficiency_of_an_ideal_solar_cell_0.5_μm_thick_by_direct_absorption_percent": 23.1}, "ground_state": {"method": "r²SCAN+U", "program": "dft", "energy_above_hull_meV_per_atom": 102, "magnetic_order": "ferromagnetic", "kind_of_order_is_decided_in_this_method": false}, "notes_on_the_results": {"notes": ["Every transition is moved up by 1.28 eV, which makes the least direct gap 1.74 eV, as in HSE06. The band gap in HSE06 is 1.54 eV, and without phonons nothing is absorbed between the two.", "The transition across r²SCAN+U's least direct gap, at the zone-boundary point k = (0.5, 0.5, −0.5), is weak: its Kane energy 2|p|²/m is 0.02 eV, as a mean over polarisations. No transition at that point up to 3.0 eV higher has a mean Kane energy of 1 eV. But absorption is strong just above that gap, so the transition across the least direct gap doesn't describe the edge.", "Up to 9 eV, the mean ε₂, smoothed by 0.1 eV, has peaks of 4.0 at 2.1 eV, 2.2 at 4.7 eV, 1.3 at 5.6 eV and 5.1 at 7.5 eV.", "Light of 589 nm lies above the direct gap, so the index there is the real part of a complex one, which we haven't tested and which can change fast with the wavelength. The mean index doesn't rise from 656 nm to 486, where it is 2.46 and 1.74, so it has no Abbe number.", "Sunlight (AM1.5G) offers 27.7 mA/cm² above the band gap of 1.54 eV, of which a film 500 nm thick on a mirror, with no reflection at its front, absorbs 20.3 by direct transitions. With only the radiative loss of a perfect absorber with that gap, a film's efficiency would be 23.1%. That is as uncertain as the absorption near the edge.", "The shift exceeds the gap that it corrects, so the strength of the absorption near the edge is uncertain. Where that absorption is strong, the index is uncertain too, even at long wavelengths. In a magnet one shift for all transitions is crude, and those within an ion's own shell, which colour many such crystals, are missing. r²SCAN+U misplaces the f levels of Ce, so the transitions from or to them are unreliable.", "The remaining notes are on the crystal's structure and ground state.", "The crystal's relaxation began in space group P-3m1 with 14 atoms in the primitive cell, and didn't keep that symmetry.", "The magnetic order is undecided, since the lowest states are too close to rank with confidence.", "In our tests on oxides of tetravalent or pentavalent Cr, so narrow a gap in r²SCAN with a U was typically a quarter of HSE06's. So it may be several times too narrow, though the only one that we could set against measurement was too wide."]}, "run_times": {"this_property": ["HSE06 single point with band energies (14 atoms, 36 k-points, bands at 6 k-points, spin-polarised): 4.7 min on 16 vCPUs (Intel Xeon).", "r²SCAN+U single point with independent-particle optics, 2 runs (14 atoms, 256 k-points, spin-polarised): 2.0 min (1 k-point for the optics, 39 empty bands) and 16 min (70 empty bands, k·p interpolation between the k-points) on 16 vCPUs (Intel Xeon).", "Together these used 6.1 vCPU-hours."]}}